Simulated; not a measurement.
{"formula": "Ag2MgGeS4", "space_group": "I-4", "property": "effective masses", "method": {"name": "r²SCAN without spin–orbit coupling or phonons, as the bare bands' conductivity masses, averaged over each edge's carriers at 300 K", "program": "The DFT code and BoltzTraP2 26.3.1", "known_error": "In our tests against HSE06 with spin–orbit coupling, r²SCAN's mean masses were 8% off for the electrons of 12 semiconductors and 13% off for the holes of nine, which were mostly too light."}, "notes": ["A carrier's mass is the harmonic mean over directions.", "The distance to the next band is the least at one k-point, among the states within 0.1 eV of the edge.", "The remaining notes are on the crystal's structure and ground state.", "r²SCAN puts Cu's and Ag's filled d levels too high, so such a compound's gap is typically 0.6 to 1.1 eV too narrow, and can close."], "structure": {"cell": {"a": 5.756, "c": 10.804}, "sites": [["Ag", "2a", 0, 0, 0], ["Ag", "2c", 0, 0.5, 0.25], ["Mg", "2b", 0, 0, 0.5], ["Ge", "2d", 0, 0.5, 0.75], ["S", "8g", 0.217, 0.269, 0.6314]], "relaxed_in": "r²SCAN", "starting_structure": "a calculated one, made by putting other elements into a structure from the Materials Project or the Crystallography Open Database and relaxing it with the learned potential PET-OMat"}, "values": {"electron_mass_mₑ": 0.24, "electron_masses_by_direction_mₑ": {"in the ab plane": 0.24, "along c": 0.24}, "electron_density_of_states_mass_mₑ": 0.23, "effective_density_of_conduction_states_at_300_K_per_cm3": 2.8e+18, "conduction_bottom_at": "Γ", "distance_to_the_next_conduction_band_eV": 1.33, "hole_mass_mₑ": 2.0, "hole_masses_by_direction_mₑ": {"in the ab plane": 1.9, "along c": 2.2}, "hole_density_of_states_mass_mₑ": 4.7, "effective_density_of_valence_states_at_300_K_per_cm3": 2.5e+20, "valence_top_at": "Γ", "distance_to_the_next_valence_band_eV": 0.15}, "ground_state": {"method": "r²SCAN", "program": "dft", "energy_above_hull_meV_per_atom": 3, "magnetic_order": "none"}, "run_times": {"this_property": ["r²SCAN single point with band energies, 2 runs (8 atoms, 4×4×4 k-mesh): 11 s (bands at 80 k-points) and 12 s (bands at 48 k-points) on 4 vCPUs (AMD EPYC).", "r²SCAN single point with band energies, 4 runs (8 atoms, 4×4×4 k-mesh): from 13 s (bands at 259 k-points) to 18 s (bands at 320 k-points) on 16 vCPUs, summing to 63 s.", "BoltzTraP2, band interpolation and Boltzmann transport (8 atoms, 4 bands, 641 irreducible k-points): 21 s on 4 vCPUs (Intel Xeon).", "Together these used 20 vCPU-minutes."]}}